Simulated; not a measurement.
{"formula": "Ti2RuGa3", "space_group": "P6_3/mmc", "property": "Mössbauer parameters", "of": {"nucleus": "99Ru"}, "method": {"name": "r²SCAN", "program": "dft", "known_error": "In our tests its isomer shifts missed 11 measured ones by 0.06 mm/s on average, of a range of 1.9."}, "notes": ["The parameters are for atoms at rest. Velocities are for the γ ray of 89.4 keV. The coupling is eQVzz, for the excited level's tabulated quadrupole moment Q of +231 mb (Stone, IAEA, INDC(NDS)-0833, 2021).", "The hyperfine field rests on the calculated magnetic order, leaves out its orbital and dipolar parts, which can be as large, and isn't given as a value. In our tests on two oxides, with parallel spins, it was 0.9 and 2.9 times the measured one.", "The isomer shift is against Ru metal, from the density at the nucleus by a straight line that is fitted to the measured shifts of 11 sites. Four of those are complex ions, which we calculated in salts of our own choice. We haven't compared this nucleus's calculated couplings with measured ones.", "The gradients are those of the magnetic state, whose order, uneven filling of the orbitals or slight distortion can give a site a gradient or an asymmetry that the structure's symmetry forbids."], "caution": "The crystal's structure or ground state is in some doubt; see the notes after the results.", "values": {"sites": {"Ru": {"isomer_shift_mm_per_s": -0.25, "quadrupole_coupling_mm_per_s": 0.25, "Vzz_1e21_V_per_m2": 3.18, "asymmetry": 0.2, "Vzz_axis": "at 28° to its shortest bond (to Ga)", "contact_hyperfine_field_T": null}}}, "structure": {"cell": {"a": 5.062, "c": 8.163}, "sites": [["Ti", "4f", "1/3", "2/3", 0.0533], ["Ru", "2a", 0, 0, 0], ["Ga", "6h", 0.8302, 0.6604, 0.25]], "relaxed_in": "r²SCAN", "starting_structure": "a guess, made by putting other elements into a known structure and scaling its cell"}, "ground_state": {"method": "r²SCAN", "program": "dft", "energy_above_hull_meV_per_atom": 74, "magnetic_order": "antiferromagnetic", "kind_of_order_is_decided_in_this_method": false}, "notes_on_the_results": {"notes": ["At Ru the calculation gives a contact hyperfine field of zero.", "By Löwdin's projections, Ru's d orbitals hold 7.47 electrons, and dxy + dx²−y² − (dxz + dyz)/2 − dz² is 0.00, with z along the axis of Vzz. These counts move charge from anions to cations, so they compare only between sites with like neighbours, and to about 0.03 electron. A positive imbalance makes Vzz more positive, but uneven p orbitals, which aren't counted, often outweigh it.", "The remaining notes are on the crystal's structure and ground state.", "The magnetic order is undecided, since the lowest states are too close to rank with confidence. DFT often gives a metal weak moments that the real one lacks, so this one's may not be real.", "In its magnetic order, a distortion strains the crystal by up to 0.3%, which is averaged out in the structure that is given."]}, "run_times": {"this_property": ["r²SCAN single point with electric field gradients, 2 runs (24 atoms, spin-polarised): 70 s (224 k-points) and 1.8 min (540 k-points) on 16 vCPUs (AMD EPYC).", "r²SCAN single point (24 atoms, 300 k-points, spin-polarised): 1.9 min on 16 vCPUs (AMD EPYC).", "Together these used 78 vCPU-minutes."]}}